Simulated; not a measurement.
{"formula": "Pt2In3", "space_group": "P-3m1", "property": "phonon-limited electrical resistivity", "method": {"name": "Harmonic phonons and their coupling to the electrons by linear response in PBEsol, with spin–orbit coupling, and then the Boltzmann equation, whose result our own script scales to the converged plasma energy", "program": "dft", "known_error": "In our tests on 16 heavy metals it gave 0.6 to 1.3 times the measured resistivities, and typically 0.85 times."}, "notes": ["The mesh of phonons stands for a supercell 11 Å wide. The electrons' smearing of 0.4 eV, with which the phonons were calculated, can hide a weak charge-density wave. For the sums over the Fermi surface, the phonons and their coupling were interpolated onto a much denser mesh.", "The resistivity that is given without an axis is the inverse of the conductivity's mean over directions, the mean free path is a mean too, and the plasma energy a root mean square.", "The wire is a square one along the best of three directions at right angles, whose walls scatter every electron diffusely. Wires in other directions may differ: in our two tests on cubic metals, they gave up to 7% more in NiAl, and about twice as much in ReO₃.", "In our tests on 19 superconductors, which were without spin–orbit coupling, λ in PBEsol missed the value inferred from experiment by a factor of 1.4 on average.", "It's in PBEsol since we don't run r²SCAN's linear response with spin–orbit coupling."], "caution": "Some of these results are doubtful; see the notes after them.", "values": {"resistivity_300K_microohm_cm": 11, "resistivity_by_axis_300K_microohm_cm": {"a": 8.8, "c": 18}, "resistivity_rise_300K_percent_per_K": 0.34, "resistivity_77K_microohm_cm": 2.2, "resistivity_of_8nm_wire_along_best_of_three_axes_300K_microohm_cm": 25, "current_weighted_mean_free_path_300K_nm": 18, "drude_lifetime_300K_fs": 18, "electronic_thermal_conductivity_by_wiedemann_franz_300K_W_per_m_K": 69, "plasma_energy_eV": 5.0, "plasma_energy_by_axis_eV": {"a": 5.5, "c": 3.8}, "root_mean_square_fermi_speed_1e6_m_per_s": 0.97, "states_of_both_spins_at_fermi_level_per_eV_per_atom": 0.2, "electron_phonon_coupling_lambda": 0.21, "transport_electron_phonon_coupling": 0.22, "phonon_energy_below_which_half_of_the_transport_coupling_lies_meV": 9.1, "phonon_energy_below_which_half_of_the_resistivity_at_77K_lies_meV": 8.5}, "structure": {"cell": {"a": 4.567, "c": 5.568}, "sites": [["Pt", "2d", "1/3", "2/3", 0.1622], ["In", "1a", 0, 0, 0], ["In", "2d", "1/3", "2/3", 0.6504]], "relaxed_in": "r²SCAN", "starting_structure": "a calculated one from the Materials Project"}, "ground_state": {"method": "r²SCAN", "program": "dft", "energy_above_hull_meV_per_atom": 14, "magnetic_order": "none"}, "notes_on_the_results": {"notes": ["The values aren't for the structure given, but for the one to which it relaxes again in PBEsol without spin–orbit coupling, where its volume is 1.5% smaller.", "In μΩ cm, the resistivity is 1207 times the transport coupling, λ_tr, over the square of the plasma energy in eV, times 0.98 for how fully 300 K excites the phonons, and times 1.03 for the rest: the current favours the states that scatter least, and the bands change within kT of the Fermi level. The rise with temperature and the value at 77 K are by Ziman's formula, which at 77 K lay 10 to 80% above the full Boltzmann equation in our tests.", "The mean free path isn't scaled to the converged plasma energy, and its convergence with the mesh for the Fermi surface wasn't checked. With an eighth of the points on the mesh for the Fermi surface, the resistivity comes out within 1%, and the wire's differs by under 1%. The full mesh's density of states is within 3% of the converged one. The phonons' own mesh wasn't refined. At q = (0.5, 0, 0) and q = (0.5, 0, 0.5) in the reciprocal axes of the cell that is given, where a distortion would double the primitive cell, the phonons are merely interpolated, so an instability there could be missed."]}, "run_times": {"this_property": ["PBEsol single point, 2 runs (5 atoms): 3 s (100 k-points) and 14 s (972 k-points) on 4 vCPUs.", "PBEsol relaxation (5 atoms, 448 k-points, 5 steps): 6 s on 4 vCPUs (Intel Xeon 6975P-C).", "PBEsol+SOC DFPT electron–phonon coupling with its ground state, Boltzmann resistivity and Eliashberg equations (5 atoms, 486 k-points, 18-point q-mesh, 9,216-point fine k- and q-mesh): 15 min on 60 vCPUs (Intel Xeon).", "Together these used 16 vCPU-hours."]}}